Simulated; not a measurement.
{"formula": "SrP", "space_group": "P-62m", "property": "dielectric response", "method": {"name": "r²SCAN perturbation theory for the field, and r²SCAN+rVV10 finite displacements for the vibrations, at 0 K", "program": "dft", "known_error": "In our tests against measurements, in r²SCAN, electronic permittivities of main-group and closed-shell compounds were typically 4% too high (65 crystals), and static ones under 20 were 4% off (85, mostly measured at room temperature)."}, "notes": ["In our tests on crystals that have gaps under 1.5 eV and no Pb or Bi, the electronic permittivity was up to 40% off.", "The indices and the reflectance, at normal incidence, hold well below the gap and above the vibrations, and the polarisability is by Clausius and Mossotti's relation. A single permittivity is a mean over directions, and the single index and the reflectance follow from the mean electronic permittivity. The principal indices are listed lowest first, and the birefringence is their spread.", "Tensors have x along a and y in the plane of a and b, and a Born tensor is that of the atom at its site's listed position, with a row for each direction of the field. An element's sites are numbered in the structure's order.", "The listed frequencies are harmonic, at Γ and transverse, with each degenerate set given once. Stability away from Γ wasn't calculated.", "The static permittivity is for a cell that keeps its shape, so it leaves out any part from a piezoelectric strain."], "caution": "Some of these results are doubtful; see the notes after them.", "structure": {"cell": {"a": 8.045, "c": 6.025}, "sites": [["Sr", "3f", 0.3049, 0, 0], ["Sr", "3g", 0.6399, 0, 0.5], ["P", "2e", 0, 0, 0.3133], ["P", "4h", "1/3", "2/3", 0.1919]], "relaxed_in": "r²SCAN+rVV10", "starting_structure": "a measured one from the Crystallography Open Database"}, "values": {"static_permittivity": 11.2, "electronic_permittivity": 6.67, "ionic_permittivity": 4.49, "refractive_index": 2.58, "principal_refractive_indices": [2.41, 2.41, 2.895], "birefringence": 0.486, "reflectance_below_the_gap": 0.195, "electronic_polarisability_Å3_per_formula_unit": 8.79, "static_permittivity_tensor": [[9.5, 0, 0], [0, 9.5, 0], [0, 0, 14.5]], "electronic_permittivity_tensor": [[5.81, 0, 0], [0, 5.81, 0], [0, 0, 8.38]], "born_charges_e": [{"site": "Sr1", "mean": 1.97, "tensor": [[2.1, 0, 0], [0, 1.98, 0], [0, 0, 1.82]]}, {"site": "Sr2", "mean": 2.25, "tensor": [[2.1, 0, 0], [0, 2.15, 0], [0, 0, 2.49]]}, {"site": "P1", "mean": -2.09, "tensor": [[-2.09, 0, 0], [0, -2.09, 0], [0, 0, -2.08]]}, {"site": "P2", "mean": -2.12, "tensor": [[-2.08, 0.03, 0], [-0.03, -2.08, 0], [0, 0, -2.19]]}], "infrared_active_frequencies_cm-1": [113, 122, 128, 144, 160, 180, 215, 223, 232], "permittivity_that_each_adds": [0.12, 0.01, 0.1, 0.0, 0.91, 1.11, 1.32, 0.74, 0.17], "other_optical_frequencies_cm-1": [107, 109, 110, 111, 144, 159, 160, 173, 204, 215, 367, 371, 429], "highest_polar_longitudinal_frequency_cm-1": 276}, "ground_state": {"method": "r²SCAN+rVV10", "program": "dft", "energy_above_hull_meV_per_atom": 0, "magnetic_order": "none"}, "notes_on_the_results": {"notes": ["The least direct gap is only 1.40 eV in r²SCAN, whose gaps are usually too narrow, so the electronic permittivity and the figures that follow from it may be too large. In our tests r²SCAN's ε∞ was 7% above measurement in GaAs, but 29% in Cu₂O, whose band edge has d states.", "Of the 4.49 that the ions add to the mean permittivity, 1.32 comes from the vibration at 215 cm⁻¹ (kinetic energy 82% P and 18% Sr), 1.11 from that at 180 cm⁻¹ (67% P and 33% Sr) and 0.91 from that at 160 cm⁻¹ (51% P and 49% Sr). The lowest vibration that adds 0.1 or more is at 113 cm⁻¹ (98% Sr), and adds 0.12. The polar vibrations' mean frequency, weighted by what each adds and taken over inverse squares, is 184 cm⁻¹.", "The lowest optical vibration's kinetic energy is 99% Sr, and the highest one's 99% P.", "The remaining notes are on the crystal's structure and ground state.", "At its size, the gap in r²SCAN+rVV10 is typically 20 to 40% too narrow, by our tests, and can be under half the real one."]}, "run_times": {"this_property": ["r²SCAN+rVV10 finite-difference Γ-point phonons with their ground state (12 atoms, 80 k-points): 55 s on 16 vCPUs (AMD EPYC).", "r²SCAN DFPT permittivity and Born charges with their ground state (12 atoms, 80 k-points, further k-points of its own for the field's response): 42 s on 16 vCPUs (AMD EPYC).", "Together these used 26 vCPU-minutes."]}}